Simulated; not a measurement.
{"material": "PtAl₂ on BP(110)", "family": "metallic compounds on III–V and II–VI semiconductors", "design": {"semiconductor": "BP", "face": "(110)", "contact": "PtAl2"}, "name": "PtAl₂ on BP(110)", "semiconductor": "BP", "semiconductor_face": "(110)", "contact": "PtAl2", "contact_structure": "relaxed from COD 9009032", "contact_space_group": "Fm-3m", "spin": "none, so any magnetic order is left out", "terminating_element": null, "segregated_element": null, "method": "Periodic cells of alternating semiconductor and contact, each with two interfaces and its own orientation of the contact, which takes the strain. The learned potential PET-MAD chose each cell's endings and arrangement. Our DFT code then relaxed all but the semiconductor's middle in r²SCAN (PAW, 480 eV). A barrier joins r²SCAN's Fermi level to the bulk's HSE06 band edges through the electrostatic potential in that middle, with spin–orbit coupling in the valence edge. It and the interface energy are means of the cell's two interfaces. The interface energy is against the bulk semiconductor and the strained contact, whose strain energy is the learned potential's, at the chemical potentials given, and against the pure element for any added atoms. A relaxation has settled once its forces are under 0.12 eV/Å and the next step promises under 0.03 eV, or once they are under 0.35 eV/Å and two steps have gained under 0.03 eV.", "check_against_measurements": {"summary": "This method failed its comparison with measurements on such contacts. Against 47 published barriers of cleanly laid contacts on III–V crystals, nearly all pure metals and two on an antimony-covered face, it was 0.30 eV off (root mean square), and 0.19 eV too low on average. The difference between two contacts on one crystal was 0.22 eV off, which is worse than the 0.17 eV of predicting none, though the difference between two semiconductors under one metal did beat that. These compounds, the ordered alloys and interface energies are unchecked. So these values are this method's, and aren't known to be a real contact's.", "properties": {}}, "notes": ["with one cell, the barrier is that of the arrangement found, and another search could give a different one", "every interface is clean and at 0 K; the search lets the outer 3 to 4 Å of each crystal mix, which for a reactive metal can take up most or all of the contact, as that may be only 11 Å thick", "the search is short and can miss the lowest arrangement, and the barriers have no image lowering or band bending", "the k-mesh is shifted to leave out the zone's centre, so states at a band's very edge aren't sampled; a negative barrier means that the Fermi level lies in the band, and its size is rough", "VASP supplied the band edges' small steps from the k-mesh to the true extrema, and the spin–orbit shift"], "electron_barrier_eV": 1.54, "hole_barrier_eV": 0.41, "hse06_band_gap_eV": 1.95, "interface_energy_J_per_m2": 1.87, "values_are": "means over the cells", "cells_without_a_result": 0, "barrier_standard_error_eV": 0.14, "barrier_standard_error_is": "from the 0.14 eV by which such a contact's cells usually scatter", "chemical_potentials_against_the_elements_eV": {"B": -0.48, "P": -0.48, "Pt": -1.45, "Al": -0.73}, "cells": [{"contact_face": "(110)", "contact_strains_percent": [-6.0, -6.0], "area_angstrom2": 43.6, "formula": "Al24B36P36Pt12", "electron_barrier_eV": 1.54, "hole_barrier_eV": 0.41, "interface_energy_J_per_m2": 1.87, "k_mesh": [6, 4, 1], "largest_force_eV_per_angstrom": 0.101, "relaxation_settled": true, "thickest_mixed_layer_angstrom": 0.0, "contact_atoms": 36, "contact_atoms_over_3.6_angstrom_from_the_semiconductors": 24, "structure_from_the_learned_potential": {"lattice_angstrom": [[3.205, 4.532, 0.0], [-6.409, 4.532, 0.0], [-1.592, -1.121, 32.926]], "species": ["Al", "Al", "Al", "Al", "Pt", "Pt", "Pt", "Pt", "Al", "Al", "Al", "Al", "B", "P", "B", "P", "B", "P", "P", "B", "P", "P", "B", "B", "B", "P", "B", "P", "B", "P", "B", "P", "B", "P", "B", "P", "B", "P", "B", "P", "B", "P", "B", "P", "B", "P", "B", "P", "B", "P", "B", "P", "B", "P", "B", "P", "B", "P", "B", "P", "B", "P", "B", "P", "B", "P", "B", "P", "B", "P", "B", "P", "B", "B", "P", "P", "B", "P", "P", "B", "P", "B", "P", "B", "Al", "Al", "Al", "Al", "Pt", "Pt", "Pt", "Pt", "Al", "Al", "Al", "Al", "Al", "Al", "Al", "Al", "Pt", "Pt", "Al", "Al", "Al", "Al", "Pt", "Pt"], "cartesian_positions_angstrom": [[-0.248, 3.098, -13.556], [-1.718, 7.748, -13.343], [-3.129, 5.469, -13.17], [1.435, 5.17, -13.186], [-5.664, 5.499, -12.912], [-2.538, 3.01, -12.775], [0.447, 3.758, -11.305], [-1.94, 6.559, -11.174], [-3.424, 8.698, -11.042], [-4.479, 6.195, -10.785], [-2.033, 4.24, -10.652], [0.521, 6.058, -10.583], [-1.591, 6.885, -8.887], [0.002, 3.266, -8.882], [-1.657, 2.223, -8.794], [-3.219, 7.967, -8.774], [-4.773, 6.747, -8.746], [-3.18, 3.459, -8.732], [-1.579, 5.689, -7.287], [-0.007, 4.512, -7.275], [1.586, 5.641, -7.227], [-4.797, 5.662, -7.184], [0.001, 0.026, -7.177], [-3.182, 4.579, -7.158], [-1.586, 6.804, -5.63], [-3.189, 3.408, -5.599], [1.601, 2.274, -5.596], [-3.201, 7.931, -5.607], [-1.608, 2.253, -5.614], [-0.01, 3.397, -5.635], [-3.205, 4.532, -4.006], [-1.602, 5.665, -4.006], [0.0, 0.0, -4.006], [-4.807, 5.665, -4.006], [0.0, 4.532, -4.006], [-1.602, 1.133, -4.006], [-1.602, 6.798, -2.403], [-3.205, 3.399, -2.403], [1.602, 2.266, -2.403], [-3.205, 7.931, -2.403], [-1.602, 2.266, -2.403], [0.0, 3.399, -2.403], [-3.205, 4.532, -0.801], [-1.602, 5.665, -0.801], [0.0, 0.0, -0.801], [-4.807, 5.665, -0.801], [0.0, 4.532, -0.801], [-1.602, 1.133, -0.801], [-1.602, 6.798, 0.801], [-3.205, 3.399, 0.801], [1.602, 2.266, 0.801], [-3.205, 7.931, 0.801], [-1.602, 2.266, 0.801], [0.0, 3.399, 0.801], [-3.205, 4.532, 2.403], [-1.602, 5.665, 2.403], [0.0, 0.0, 2.403], [-4.807, 5.665, 2.403], [0.0, 4.532, 2.403], [-1.602, 1.133, 2.403], [-1.602, 6.798, 4.006], [-3.205, 3.399, 4.006], [1.602, 2.266, 4.006], [-3.205, 7.931, 4.006], [-1.602, 2.266, 4.006], [0.0, 3.399, 4.006], [-3.216, 4.516, 5.615], [-1.617, 5.659, 5.634], [0.011, 0.004, 5.632], [-4.797, 5.671, 5.599], [-0.005, 4.537, 5.596], [-1.604, 1.13, 5.606], [1.616, 2.309, 7.159], [-1.612, 2.286, 7.176], [-0.001, 3.39, 7.182], [-3.231, 3.37, 7.229], [-1.62, 6.772, 7.274], [-3.191, 7.951, 7.289], [-4.793, 5.721, 8.735], [0.019, 4.476, 8.739], [-1.63, 1.163, 8.773], [-3.271, 4.484, 8.794], [-1.615, 5.527, 8.882], [-0.001, 0.084, 8.888], [-4.309, 3.804, 10.587], [-3.661, 6.523, 10.659], [0.304, 3.94, 10.78], [-1.861, 1.916, 11.028], [2.843, 4.314, 11.178], [-1.187, 6.03, 11.297], [-4.154, 5.293, 12.784], [-0.878, 3.227, 12.894], [-3.412, 2.916, 13.178], [1.657, 3.225, 13.171], [-0.117, 0.953, 13.351], [-1.865, 5.353, 13.548], [-3.403, 6.573, 15.384], [-0.073, 4.213, 15.264], [-1.701, 2.152, 15.276], [-4.802, 4.357, 15.278], [2.344, 4.364, 15.425], [-0.94, 6.534, 15.476], [-0.067, 0.832, 17.631], [-3.373, 3.166, 17.532], [-1.585, 5.488, 17.71], [1.541, 3.29, 17.604], [-0.896, 3.165, 17.438], [-4.064, 5.473, 17.524]]}, "structure_relaxed_in_r2scan": {"lattice_angstrom": [[3.205, 4.532, 0.0], [-6.409, 4.532, 0.0], [-1.566, -1.135, 32.938]], "species": ["Al", "Al", "Al", "Al", "Pt", "Pt", "Pt", "Pt", "Al", "Al", "Al", "Al", "B", "P", "B", "P", "B", "P", "P", "B", "P", "P", "B", "B", "B", "P", "B", "P", "B", "P", "B", "P", "B", "P", "B", "P", "B", "P", "B", "P", "B", "P", "B", "P", "B", "P", "B", "P", "B", "P", "B", "P", "B", "P", "B", "P", "B", "P", "B", "P", "B", "P", "B", "P", "B", "P", "B", "P", "B", "P", "B", "P", "B", "B", "P", "P", "B", "P", "P", "B", "P", "B", "P", "B", "Al", "Al", "Al", "Al", "Pt", "Pt", "Pt", "Pt", "Al", "Al", "Al", "Al", "Al", "Al", "Al", "Al", "Pt", "Pt", "Al", "Al", "Al", "Al", "Pt", "Pt"], "cartesian_positions_angstrom": [[-0.269, 3.121, -13.529], [-1.756, 7.768, -13.322], [-3.163, 5.489, -13.163], [1.404, 5.177, -13.191], [-5.707, 5.504, -12.918], [-2.571, 3.022, -12.779], [0.419, 3.805, -11.274], [-1.98, 6.586, -11.163], [-3.484, 8.776, -10.992], [-4.515, 6.19, -10.785], [-2.057, 4.266, -10.648], [0.49, 6.106, -10.57], [-1.585, 6.877, -8.861], [0.007, 3.27, -8.863], [-1.636, 2.234, -8.776], [-3.213, 7.94, -8.772], [-4.779, 6.755, -8.734], [-3.175, 3.447, -8.721], [-1.58, 5.684, -7.266], [-0.005, 4.514, -7.267], [1.595, 5.632, -7.219], [-4.797, 5.651, -7.175], [0.009, 0.017, -7.17], [-3.182, 4.576, -7.148], [-1.586, 6.803, -5.626], [-3.187, 3.403, -5.595], [1.602, 2.268, -5.598], [-3.198, 7.924, -5.604], [-1.604, 2.251, -5.613], [-0.004, 3.391, -5.633], [-3.205, 4.532, -4.006], [-1.602, 5.665, -4.006], [0.0, 0.0, -4.006], [-4.807, 5.665, -4.006], [0.0, 4.532, -4.006], [-1.602, 1.133, -4.006], [-1.602, 6.798, -2.403], [-3.205, 3.399, -2.403], [1.602, 2.266, -2.403], [-3.205, 7.931, -2.403], [-1.602, 2.266, -2.403], [0.0, 3.399, -2.403], [-3.205, 4.532, -0.801], [-1.602, 5.665, -0.801], [0.0, 0.0, -0.801], [-4.807, 5.665, -0.801], [0.0, 4.532, -0.801], [-1.602, 1.133, -0.801], [-1.602, 6.798, 0.801], [-3.205, 3.399, 0.801], [1.602, 2.266, 0.801], [-3.205, 7.931, 0.801], [-1.602, 2.266, 0.801], [0.0, 3.399, 0.801], [-3.205, 4.532, 2.403], [-1.602, 5.665, 2.403], [0.0, 0.0, 2.403], [-4.807, 5.665, 2.403], [0.0, 4.532, 2.403], [-1.602, 1.133, 2.403], [-1.602, 6.798, 4.006], [-3.205, 3.399, 4.006], [1.602, 2.266, 4.006], [-3.205, 7.931, 4.006], [-1.602, 2.266, 4.006], [0.0, 3.399, 4.006], [-3.212, 4.517, 5.612], [-1.612, 5.658, 5.632], [0.01, 0.005, 5.627], [-4.794, 5.668, 5.596], [-0.006, 4.534, 5.596], [-1.602, 1.126, 5.604], [1.618, 2.309, 7.148], [-1.601, 2.286, 7.167], [0.002, 3.385, 7.17], [-3.22, 3.37, 7.219], [-1.612, 6.778, 7.268], [-3.188, 7.948, 7.269], [-4.784, 5.715, 8.726], [0.021, 4.486, 8.73], [-1.623, 1.145, 8.768], [-3.244, 4.497, 8.782], [-1.6, 5.536, 8.863], [0.005, 0.085, 8.86], [-4.307, 3.854, 10.586], [-3.664, 6.562, 10.64], [0.275, 3.937, 10.781], [-1.916, 1.979, 10.984], [2.825, 4.343, 11.164], [-1.211, 6.077, 11.268], [-4.138, 5.324, 12.778], [-0.9, 3.204, 12.9], [-3.429, 2.926, 13.184], [1.639, 3.263, 13.168], [-0.093, 0.959, 13.342], [-1.85, 5.357, 13.53], [-3.403, 6.59, 15.439], [-0.081, 4.216, 15.288], [-1.715, 2.156, 15.262], [-4.806, 4.367, 15.309], [2.349, 4.385, 15.402], [-0.959, 6.528, 15.466], [-0.081, 0.83, 17.641], [-3.392, 3.154, 17.536], [-1.608, 5.481, 17.714], [1.533, 3.282, 17.594], [-0.922, 3.155, 17.458], [-4.071, 5.472, 17.566]]}}], "run_times": ["structure search with the learned potential PET-MAD (108 atoms): 539 s on 16 vCPUs (AMD EPYC).", "r²SCAN relaxation in our DFT code (108 atoms): 39 s on 16 vCPUs (AMD EPYC).", "r²SCAN single point in our DFT code (108 atoms): 164 s on 16 vCPUs (AMD EPYC)."]}